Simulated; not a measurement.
{"formula": "Cs2ThF6", "space_group": "Immm", "property": "orbital make-up of the electronic states", "method": {"name": "r²SCAN, with Löwdin's projections of the states", "program": "our DFT code", "known_error": "In our tests on 61 crystals, our DFT code and VASP agreed within 0.05 eV on a centre and 1 point on a share nine times in ten, but another choice of orbitals often changes a share by 10 to 60% of itself, and typically moves a centre by 0.1 eV, or by 0.3 for an early metal's d and 0.7 for a metal's p."}, "notes": ["Our DFT code projects the states on free atoms' orbitals, made orthogonal by Löwdin's method, and our own script averages over energy, so counts and shares are approximate.", "A shell's centre is the mean energy of the middle 80% of its filled states, over all its element's atoms, and its marks are the means around their 10% and 90% points. Its count includes its share of the bonds, so a formally empty shell has one too.", "What a shell has below the lowest energy that is counted, as in the 2s bands of N, O and F, is left out, so its count can be short.", "Energies are from the valence-band top, and states are counted down to −12 eV, or −17 for Cs 5p. A shell may have gaps between its marks, so its centre is a mean and needn't be a level. Weight in a distant band can pull a mark far out, and the centre too.", "The shares of the highest filled and the lowest empty state are means over any states that are degenerate with them. Those within 0.3 eV can differ, since a flatter band nearby can outweigh that state.", "In reality the 5f states of Th are much changed by spin–orbit coupling and by correlation, which are left out, so their figures are only a rough guide.", "The rest of the states lies in shells that aren't named, such as most elements' outer s, or in no orbital, as between the atoms. At the lowest empty state it is so large that the named shells are a poor description. Most metals' empty p shells aren't projected on, so their neighbours' counts and shares take in part of that weight.", "The empty d shell of Cs isn't projected on, so the other atoms' shares take in part of that weight.", "The d shell of Th is wide enough to take in part of the neighbours' states, so its weight in the filled states can be too high.", "The f shell of Th is empty in the free atom, so its count is mixed in from other states, and its weight in the filled states depends much on the projection.", "r²SCAN puts the empty f levels of Th too low, so their share of the lowest empty states can be too high.", "These states are calculated without spin–orbit coupling, which would split Cs 5p, Th 5f and Th 6d.", "The remaining notes are on the crystal's structure and ground state.", "The gap of a halide in r²SCAN is typically 25 to 35% too narrow, by our tests.", "With spin–orbit coupling a gap in r²SCAN is usually too narrow, so it needn't be nearer the real one than the gap without."], "structure": {"cell": {"a": 4.213, "b": 6.904, "c": 13.475}, "sites": [["Cs", "4i", 0, 0, 0.3332], ["Th", "2a", 0, 0, 0], ["F", "4h", 0, 0.3194, 0.5], ["F", "8l", 0, 0.2028, 0.1324]], "relaxed_in": "r²SCAN", "starting_structure": "a calculated one, made by putting other elements into a structure from the Materials Project or the Crystallography Open Database and relaxing it with the learned potential PET-OMat"}, "values": {"filled_shells": {"Cs 5p": {"electrons_per_atom": 5.9, "centre_eV": -4.26, "lower_mark_eV": -4.6, "upper_mark_eV": -2.8}, "Th 6d": {"electrons_per_atom": 1.1, "centre_eV": -1.95, "lower_mark_eV": -2.9, "upper_mark_eV": -1.1}, "Th 5f": {"electrons_per_atom": 0.6, "centre_eV": -0.94, "lower_mark_eV": -1.9, "upper_mark_eV": -0.2}, "F 2p": {"electrons_per_atom": 5.6, "centre_eV": -0.96, "lower_mark_eV": -2.2, "upper_mark_eV": -0.2}}, "shares_within_0.3_eV_of_the_valence_band_top_percent": {"F 2p": 93, "Th 5f": 1, "the rest": 6}, "shares_within_0.3_eV_of_the_conduction_band_bottom_percent": {"Th 5f": 89, "F 2p": 1, "Th 6d": 1, "the rest": 9}, "shares_of_the_highest_filled_state_percent": {"F 2p": 98, "the rest": 2}, "shares_of_the_lowest_empty_state_percent": {"Th 6d": 1, "the rest": 99}}, "ground_state": {"method": "r²SCAN", "program": "our DFT code", "energy_above_hull_meV_per_atom": 18, "magnetic_order": "none"}, "notes_on_the_results": {"notes": ["The highest energy at which Cs 5p holds most of the states is −3.88 eV, and the next band begins 1.25 eV above that.", "The remaining notes are on the crystal's structure and ground state.", "The crystal lies 18 meV per atom above another structure of this formula, one built by analogy with a form of Rb₂ThF₆, in space group P-62m."]}, "run_times": {"this_property": ["Our DFT code, r²SCAN single point with density of states (9 atoms, 6×6×6 k-mesh, 14×14×14 k-mesh for the density of states): 32 s on 16 vCPUs (Intel Xeon)."]}}